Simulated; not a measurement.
{"formula": "TlCuThSe3", "space_group": "Cmcm", "property": "point defect", "of": {"defect": "interstitial H"}, "method": {"name": "HSE06 supercell at one k-point, with the atoms held where r²SCAN+rVV10 left them after a search in PBEsol, and corrected for its size", "program": "VASP 6.6.1, with our DFT code for the band gap and the permittivities, and pydefect 0.10.1 for the correction", "known_error": "Hydrogen's levels were 0.09 eV from measured ones on average in eight semiconductors; it binds localised holes less deeply than our study in r²SCAN, by up to 2 eV in the widest gaps."}, "notes": ["Charges from +1 to −1 were calculated, in a supercell of 48 atoms whose images lie 9.5 Å apart. There, at one mean-value k-point, away from Γ, VASP relaxed 13 defect structures with PBEsol, and then, with r²SCAN+rVV10, the best at each charge that the defect held. A relaxation stops, often at its first step in the second functional, once it is predicted to gain under 4 meV more in the first or 8 meV in the second, and that gain is counted. One that runs out of steps may have up to 50 meV left. The size correction (after Kumagai and Oba) uses a static permittivity of 15 to 21 by axis.", "Only its likeliest places were calculated, so a lower one may have been missed. Only the nearest neighbours are listed, so longer bonds may be left out.", "The remaining notes are on the crystal's structure and ground state.", "r²SCAN+rVV10 puts Cu's and Ag's filled d levels too high, so such a compound's gap is typically 0.6 to 1.1 eV too narrow, and can close."], "caution": "Some of these results are doubtful; see the notes after them.", "values": {"host_band_gap_eV": 2.26, "stable_charges": [1, -1], "transition_levels": [{"charges": "+1/-1", "above_valence_band_eV": 0.97, "below_conduction_band_eV": 1.29}]}, "structure": {"cell": {"a": 4.173, "b": 14.232, "c": 10.887}, "sites": [["Tl", "4c", 0, 0.2518, 0.25], ["Cu", "4c", 0, 0.5343, 0.25], ["Th", "4a", 0, 0, 0], ["Se", "4c", 0, 0.9328, 0.25], ["Se", "8f", 0, 0.367, 0.5664]], "relaxed_in": "r²SCAN+rVV10", "starting_structure": "a measured one from the Crystallography Open Database"}, "ground_state": {"method": "r²SCAN+rVV10", "program": "our DFT code", "energy_above_hull_meV_per_atom": 0, "magnetic_order": "none"}, "notes_on_the_results": {"notes": ["VASP then ran HSE06 on four of the defect's structures and on the perfect cell, with the atoms held. Those are the states that were stable in r²SCAN or might become so, and the hybrid hasn't tested any other charge. The valence-band top is the perfect cell's highest level, moved by r²SCAN's step from its k-point to the true top, and the gap of 2.3 eV is HSE06's by our DFT code. These values leave out spin–orbit coupling, which narrows the ground state's gap by 0.02 eV.", "As the Fermi level rises through the gap, the defect's charge goes from +1 to −1. (+1/−1) lies 0.97 eV above the valence-band top and 1.29 eV below the conduction-band bottom. It takes more than one electron at once (negative U), and there the charge 0 lies 0.11 eV higher.", "Counting from the valence-band top, the study from r²SCAN+rVV10's energies, in the same gap, has (+1/0) at 0.87 eV; (0/−1) at 0.94 eV. That study's energy at a charge of 0 isn't plain r²SCAN's, whose self-interaction tends to spread a carrier. The trapped hole's energy is taken from its orbital, as calculated in the same structure without that carrier.", "At a charge of +1, it has 1 Se at 1.57 Å and 1 Cu at 1.83 Å. At a charge of −1, it has 1 Cu at 1.85 Å and 2 Th at 2.17 Å.", "With self-interaction taken out, the study in r²SCAN traps a hole 0.94 eV from the valence-band top, at a charge of 0. Methods can differ by half an eV or more on such a carrier, even on one structure.", "Much of the conduction-band bottom lies on Th, whose 5f levels r²SCAN+rVV10 misplaces, so the defect's levels are less sure than usual."]}, "run_times": {"this_property": ["Our DFT code, r²SCAN single point, 2 runs (12 atoms): 15 s (48 k-points) and 26 s (144 k-points) on 4 vCPUs (AMD EPYC).", "Our DFT code, r²SCAN single point with band energies (12 atoms, 48 k-points, bands at 52 k-points): 11 s on 16 vCPUs (AMD EPYC).", "Our DFT code, r²SCAN single point with band energies (12 atoms, 48 k-points, bands at 16 k-points): 23 s on 4 vCPUs (AMD EPYC).", "Our DFT code, HSE06 single point with band energies (12 atoms, 48 k-points, bands at 2 k-points): 3.6 min on 16 vCPUs (Intel Xeon).", "Our DFT code, r²SCAN single point with band energies (12 atoms, 81 k-points, bands at 4 k-points): 17 s on 4 vCPUs (Intel Xeon).", "Our DFT code, r²SCAN DFPT Γ-point phonons, permittivity and Born charges with their ground state (12 atoms, 81 k-points, further k-points of its own for the field's response): 50 s on 16 vCPUs (AMD EPYC).", "pydefect, finite-size charge corrections, 20 runs: 1 to 4 s each on 4 vCPUs, summing to 44 s.", "Its runs, timed or not, include those on the perfect crystal, and the semilocal search for the defect's structures."]}}